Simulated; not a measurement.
{"formula": "KHfS2F", "space_group": "P2_1/m", "property": "point defect", "of": {"defect": "F vacancy"}, "method": {"name": "r²SCAN supercell at one k-point, searched from several starting structures in PBEsol, corrected for its size, and set against HSE06's band edges", "program": "VASP 6.6.1, with our DFT code for the band edges and the permittivity, and pydefect 0.10.1 for the correction", "known_error": "Seven anion vacancies' levels were 0.6 eV from measured ones on average; formation energies were 0.5 eV off for Schottky and Frenkel pairs, nearly all in halides, and a like calculation of neutral oxygen vacancies was 0.8 eV off."}, "notes": ["Charges from +1 to −1 were calculated, in a supercell of 50 atoms whose images lie 10.3 Å apart. There, at one mean-value k-point, away from Γ, VASP relaxed four defect structures with PBEsol, and then, with r²SCAN, the best at each charge that the defect held. A relaxation stops, often at its first step in the second functional, once it is predicted to gain under 4 meV more in the first or 8 meV in the second, and that gain is counted. One that runs out of steps may have up to 50 meV left. The size correction (after Kumagai and Oba) uses a static permittivity of 6 to 27 by axis.", "The remaining notes are on the crystal's structure and ground state.", "The gap in r²SCAN is typically 20 to 30% too narrow, by our tests."], "caution": "Some of these results are doubtful; see the notes after them.", "structure": {"cell": {"a": 7.565, "b": 3.702, "c": 8.61, "beta": 107.87}, "sites": [["K", "2e", 0.203, 0.25, 0.3039], ["Hf", "2e", 0.3259, 0.25, 0.8231], ["S", "2e", 0.657, 0.25, 0.3662], ["S", "2e", 0.6822, 0.25, 0.9657], ["F", "2e", 0.0506, 0.25, 0.7591]], "relaxed_in": "r²SCAN", "starting_structure": "a guess, made by putting other elements into another crystal's structure, and relaxing or resizing it with learned potentials"}, "values": {"host_band_gap_eV": 2.75, "stable_charges": [1, 0], "further_charges_may_be_stable": true, "transition_levels": [{"charges": "+1/0", "above_valence_band_eV": 2.67, "below_conduction_band_eV": 0.08, "kind": "shallow donor"}], "formation_energy_with_fermi_level_at_valence_band_top_eV": {"+1": -1.49, "0": 1.18}, "formation_energy_with_fermi_level_in_mid_gap_eV": -0.11, "growth_for_these_energies": {"favours_the_defect": "most", "chemical_potentials_from_elements_at_0_K_eV": {"F": -4.87}, "in_equilibrium_with": ["solid K₂HfS₂F₂ from our own calculations", "solid KHf₂S₄ (structure by analogy)"]}, "opposite_growth": {"chemical_potentials_from_elements_at_0_K_eV": {"F": -3.76}, "in_equilibrium_with": ["elemental S", "solid KHfF₅ (structure by analogy)"], "adds_to_formation_energy_eV": 1.11}}, "ground_state": {"method": "r²SCAN", "program": "our DFT code", "energy_above_hull_meV_per_atom": 0, "magnetic_order": "none"}, "notes_on_the_results": {"notes": ["Aligned by the mean electrostatic potential, HSE06's valence-band top lies 0.34 eV below r²SCAN's, and its conduction-band bottom 0.20 eV above r²SCAN's, whose gap is 2.21 eV with the supercell's settings. These values leave out spin–orbit coupling, which hardly changes the ground state's gap. Unless it is said below, a deep level stays put while those edges move, so its depth changes by that edge's shift.", "The level (+1/0) is shallow: no deeper state of its electron was found by a search that began in PBEsol, and a hydrogen-like model with a calculated band mass of 0.74 free-electron masses binds it by roughly 0.082 eV.", "At a charge of +1, its nearest Hf (at first 1.98 Å away) moves about 0.4 Å outwards.", "With the Fermi level at the valence-band top, S on F's site and a distant vacancy of S together cost 0.6 eV less, so there this vacancy may turn into such a pair.", "F₂ is taken as no richer than at 1000 K and 1 bar, and all else is at 0 K. With the Fermi level less than 1.49 eV above the valence-band top its energy is below zero, so it would form until it had pushed the Fermi level back.", "HSE06 often makes so wide a gap too narrow, by a few tenths of an eV or, in the widest, by over 2 eV, so levels may lie further from one edge or both than is given, and one just inside the true gap may be missed. The edges' error also passes into the formation energies of charged states, and of those with a shallow or localised carrier."]}, "run_times": {"this_property": ["Our DFT code, r²SCAN single point (10 atoms, 36 k-points): 15 s on 4 vCPUs (Intel Xeon).", "Our DFT code, HSE06 single point with band energies (10 atoms, 48 k-points, bands at 2 k-points): 1.9 min on 16 vCPUs (Intel Xeon).", "Our DFT code, r²SCAN single point with band energies (10 atoms, 80 k-points, bands at 4 k-points): 20 s on 4 vCPUs (Intel Xeon).", "Our DFT code, r²SCAN DFPT Γ-point phonons, permittivity and Born charges with their ground state (10 atoms, 72 k-points, further k-points of its own for the field's response): 42 s on 16 vCPUs (AMD EPYC).", "pydefect, finite-size charge corrections, 3 runs: 2 to 3 s each on 4 vCPUs (AMD EPYC), summing to 8 s.", "Its runs, timed or not, include those on the perfect crystal, and any on an element, but not those behind its hull of competing phases."]}}